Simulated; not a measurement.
{"formula": "CsYP2Se5S2", "space_group": "C2", "property": "relaxed structure and formation energy", "method": {"name": "r²SCAN+rVV10", "program": "dft"}, "notes": ["The hull is built from a list of measured and predicted phases of these elements, in the same method. Most of those were relaxed by a learned potential and then loosely by DFT, which in a few left the potential's cell as it was.", "In our tests the cohesive energies of 22 transition metals missed by 0.4 eV per atom on average, and a compound carries its elements' errors in proportion.", "A label such as Se1 counts that element's sites, in the structure's order.", "Our list of phases has no other structure of this formula, so none was compared.", "The gap in r²SCAN+rVV10 is typically 20 to 30% too narrow, by our tests."], "caution": "Some of these results are doubtful; see the notes after them.", "structure": {"cell": {"a": 9.239, "b": 10.48, "c": 6.805, "beta": 97.09}, "sites": [["Cs", "2a", 0, 0, 0], ["Y", "2b", 0, 0.6429, 0.5], ["P", "4c", 0.1919, 0.2874, 0.6022], ["Se", "2b", 0, 0.1523, 0.5], ["Se", "4c", 0.1166, 0.4474, 0.7667], ["Se", "4c", 0.1752, 0.6652, 0.1855], ["S", "4c", 0.2035, 0.8242, 0.6348]], "relaxed_in": "r²SCAN+rVV10", "before_relaxation": {"source": "a calculated one from the Open Quantum Materials Database", "space_group": "C2", "cell": {"a": 9.366, "b": 10.548, "c": 7.255, "beta": 100.34}, "sites": [["Cs", "2a", 0, 0, 0], ["Y", "2b", 0, 0.5971, 0.5], ["P", "4c", 0.1973, 0.2405, 0.5976], ["Se", "2b", 0, 0.1061, 0.5], ["Se", "4c", 0.1267, 0.401, 0.7555], ["Se", "4c", 0.161, 0.6183, 0.1992], ["S", "4c", 0.2081, 0.7769, 0.627]]}}, "values": {"formation_energy_eV_per_atom": -0.901, "energy_above_hull_meV_per_atom": 38, "cohesive_energy_eV_per_atom": 3.8, "band_gap_eV": 1.79, "gap_is_direct": true, "least_direct_gap_eV": 1.79, "density_g_per_cm3": 3.77, "volume_Å3_per_atom": 29.72, "magnetic_order": "none", "dimensions_of_bonding": 3, "is_polar": true, "nearest_neighbours_Å": {"P–S": 2.02, "P–Se": 2.18, "Y–S": 2.75, "Cs–Se": 3.74}, "neighbours": {"Cs": "8 Se at 3.74 to 4.00 Å and 2 S at 3.78 Å", "Y": "2 S at 2.75 Å and 4 Se (2 at 2.85 and 2 at 2.86 Å)", "P": "1 S at 2.02 Å and 3 Se (1 at 2.18, 1 at 2.19 and 1 at 2.31 Å)", "Se1": "2 P at 2.31 Å (104° apart) and 2 Cs at 3.76 Å", "Se2": "1 P at 2.18 Å, 1 Y at 2.86 Å and 1 Cs at 3.74 Å", "Se3": "1 P at 2.19 Å, 1 Y at 2.85 Å and 2 Cs at 3.81 and 4.00 Å", "S": "1 P at 2.02 Å, 1 Y at 2.75 Å and 1 Cs at 3.78 Å"}, "shortest_distances_of_other_pairs_Å": {"Cs–P": 4.3}, "lowest_mixture_of_other_formulas": [{"formula": "CsYP2Se6", "space_group": "P2_12_12_1", "share_of_atoms": 0.649, "formation_energy_eV_per_atom": -0.968, "structure_is_by_analogy": true}, {"formula": "CsYP2S7", "space_group": "P2_1/c", "share_of_atoms": 0.286, "formation_energy_eV_per_atom": -1.088, "structure_is_by_analogy": true}, {"formula": "Se", "share_of_atoms": 0.065}], "energy_above_that_mixture_meV_per_atom": 38}, "notes_on_the_results": {"notes": ["DFT reaches this structure both by itself and after a learned potential has taken the relaxation's first steps. No distortion of lower symmetry was looked for, except any that an order of spins or orbitals brings, so the crystal may be unstable against one.", "The crystal's relaxation moved far from the starting structure.", "Through its 4 Se and 2 S, Y shares edges with 2 P, and corners with 2 P. Through its 3 Se and 1 S, P shares an edge with 1 Y, and corners with 1 Y and 1 P (P–Se–P 104°). That count leaves out Cs.", "The formation energy is relative to bcc Cs, hcp Y (ferromagnetic in r²SCAN+rVV10, unlike the real metal; the moments lower that metal by about 40 meV per Y atom), black P (measured enthalpies usually start from red P or else from white P, which lies higher), trigonal Se and orthorhombic S₈.", "No moments survive from a start with parallel spins.", "The band gap is direct, at Γ."], "on_the_method": {"known_error": "On compounds with a large volume per atom in our tests, it missed measured formation enthalpies by 0.06 eV per atom and volumes by 1.7% on average. Its competing phases and elements may have used any of our builds. Put on one zero, their energies agreed within 0.13 meV per atom in nine of ten, but about one magnetic run in fifty ended in another state."}}, "run_times": {"relaxation_and_ground_state": ["The learned potential PET-MAD, first guess at the structure, which DFT may not use (11 atoms): 10 s on 4 vCPUs (AMD EPYC).", "r²SCAN+rVV10 single point, 2 runs (11 atoms, spin-polarised): 26 s (32 k-points) and 27 s (30 k-points) on 4 vCPUs (Intel Xeon).", "r²SCAN+rVV10 single point (11 atoms, 120 k-points): 13 s on 16 vCPUs (Intel Xeon).", "r²SCAN+rVV10 relaxation, 3 runs (11 atoms): from 3 s (24 k-points, 2 steps) to 27 s (24 k-points, 9 steps) on 16 vCPUs, summing to 43 s.", "r²SCAN+rVV10 single point with band energies (11 atoms, 36 k-points, bands at 75 k-points): 7 s on 16 vCPUs (AMD EPYC).", "r²SCAN+rVV10 single point with band energies (11 atoms, 36 k-points, bands at 5 k-points): 15 s on 4 vCPUs (Intel Xeon).", "Together these used 22 vCPU-minutes."]}}